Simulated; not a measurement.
{"formula": "As2O3", "space_group": "P2_1/c", "property": "relaxed structure and ground state", "method": {"name": "vdW-DF2", "program": "VASP 6.6.1", "in_general": "The crystal is relaxed with density functional theory in VASP, a plane-wave PAW code, using vdW-DF2, a nonlocal van der Waals functional, with spin. DFT starts from a learned potential's guess (PET-MAD or PET-OMat) where that lies near the starting structure, and from the starting structure too where the guess goes far. A few collinear magnetic orders are tried wherever a moment survives, and the relaxation keeps the starting symmetry unless such an order lowers it. All this is at 0 K, for perfectly ordered crystals, without zero-point energy, spin–orbit coupling or a Hubbard U. VASP gives the energies, forces and stresses, and our own optimiser moves the atoms and the cell, with the stress corrected for the finite cutoff."}, "structure": {"cell": {"a": 4.715, "b": 13.46, "c": 7.063, "beta": 127.53}, "sites": [["As", "4e", 0.1199, 0.1514, 0.1303], ["As", "4e", 0.2591, 0.1008, 0.7348], ["O", "4e", 0.0252, 0.602, 0.666], ["O", "4e", 0.1103, 0.2153, 0.5544], ["O", "4e", 0.3417, 0.6405, 0.4634]], "relaxed_in": "vdW-DF2", "starting_structure": "a measured one from the Crystallography Open Database", "before_relaxation": {"space_group": "P2_1/c", "cell": {"a": 4.53, "b": 12.99, "c": 6.698, "beta": 128.56}, "sites": [["As", "4e", 0.1459, 0.1496, 0.1416], ["As", "4e", 0.2846, 0.1017, 0.7423], ["O", "4e", 0.01, 0.6025, 0.6613], ["O", "4e", 0.1271, 0.219, 0.5647], ["O", "4e", 0.3156, 0.6381, 0.4608]]}}, "values": {"volume_Å3_per_atom": 17.77, "density_g_per_cm3": 3.7, "formation_energy_eV_per_atom": -1.291, "band_gap_eV": 3.68, "least_direct_gap_eV": 3.81, "magnetic_order": "none"}, "measured": ["Measured at an unlisted temperature: a = 4.530 Å, b = 12.990 Å, c = 6.698 Å and β = 128.56° (Pertlik, Monatshefte für Chemie - Chemical Monthly, 1978; COD 9009693). The relaxed volume is 15.3% larger. In the measured cell, the relaxed fractional coordinates put every atom within 0.12 Å of its measured place."], "notes_on_the_results": {"notes": ["Relaxed As₂O₃: space group P2_1/c, 20 atoms in the primitive cell, 17.77 Å³ per atom, 3.70 g/cm³", "Neighbours: As1 has 3 O (1 at 1.86, 1 at 1.87 and 1 at 1.88 Å) [AsO₃ trigonal pyramid]. As2 has 3 O (1 at 1.84, 1 at 1.85 and 1 at 1.87 Å) [AsO₃ trigonal pyramid]. O1 has 2 As at 1.85 and 1.88 Å (125° apart). O2 has 2 As at 1.84 and 1.87 Å (132° apart). O3 has 2 As at 1.86 and 1.87 Å (125° apart).", "The strongest bonds, judged by their lengths, form layers, and the shortest contact between those is As–O at 3.47 Å.", "Formation energy: −1.291 eV per atom, from grey As (space group R-3m) and O₂ molecules.", "Magnetism: no moments survive from a start with parallel spins.", "Band gap (vdW-DF2): 3.68 eV, indirect, from Γ to a point near k = (0.35, 0, −0.63). The least direct gap is 3.81 eV, at a point near k = (0.26, 0, −0.55). Here k is in the reciprocal axes of the conventional cell."]}, "run_times": {"this_calculation": ["VASP, vdW-DF2 single point (20 atoms, 16 k-points, spin-polarised, light settings): 2.0 min on 32 vCPUs (Intel Xeon).", "The learned potential PET-OMat, finite-difference Hessian to precondition DFT's relaxation, 2 runs (20 atoms): 10 to 12 s each on 4 vCPUs (AMD EPYC).", "VASP, vdW-DF2 relaxation, 2 runs (20 atoms): 6.3 min (16 k-points, 6 steps) and 6.7 min (64 k-points, 3 steps) on 32 vCPUs (Intel Xeon).", "VASP, vdW-DF2 single point with band energies (20 atoms, 24 k-points, bands at 117 k-points): 4.7 min on 32 vCPUs (Intel Xeon).", "Together these used 11 vCPU-hours."]}}